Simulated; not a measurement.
{"formula": "Ca2YWO6", "space_group": "P2_1/c", "property": "electric field gradients and quadrupole couplings", "method": {"name": "r²SCAN+U (U = 3 eV on W)", "program": "dft", "known_error": "In our tests on 74 crystals, none a known magnet or with a U, 83 quadrupole couplings lay typically 10% from the measured ones, but small ones can be far off, and in four salts with nearly degenerate d orbitals Fe's Mössbauer splittings were mostly 1.6 to 3 times too large."}, "notes": ["The gradients are for atoms at rest. Vzz is the tensor's principal value of largest size. A coupling is the size of eQVzz/h, for the isotope's tabulated quadrupole moment Q (Stone, IAEA, INDC(NDS)-0833, 2021). A site's number counts its element's sites in the structure's order.", "Spin–orbit coupling is left out, which can move the gradients at and beside W. In our tests it moved some heavy elements' by next to nothing, and Bi's in Bi₂Se₃ by over half.", "We haven't compared a gradient at W with measurement, so the known error doesn't cover it.", "The gradients are those of the magnetic state, whose order, uneven filling of the orbitals or slight distortion can give a site a gradient or an asymmetry that the structure's symmetry forbids. Where it makes a site's atoms differ, the largest is given. An NQR line leaves out the hyperfine field of that order, which would split it.", "The remaining notes are on the crystal's structure and ground state.", "The gap in r²SCAN+U may be too narrow, but a U on Mo or W can also open a gap in a crystal that is really a metal.", "The magnetic orders were compared without spin–orbit coupling, which is strong on W, and can change which is lowest.", "r²SCAN+U can choose the wrong magnetic order, or give one to a crystal that really has none.", "A U can give moments to a compound with one d electron that really has none, as it does the metal SrVO₃, and VO₂, whose ions really pair."], "caution": "Some of these results are doubtful; see the notes after them.", "structure": {"cell": {"a": 5.567, "b": 5.792, "c": 9.861, "beta": 125.2}, "sites": [["Ca", "4e", 0.2396, 0.056, 0.7505], ["Y", "2a", 0, 0, 0], ["W", "2d", 0.5, 0, 0.5], ["O", "4e", 0.1644, 0.1759, 0.4495], ["O", "4e", 0.2572, 0.7092, 0.4363], ["O", "4e", 0.3773, 0.0488, 0.2654]], "relaxed_in": "r²SCAN+U (U = 3 eV on W)", "starting_structure": "a calculated one from the Alexandria database"}, "values": {"sites": {"Ca": {"Vzz_1e21_V_per_m2": -3.04, "asymmetry": 0.53, "isotope": "43Ca", "quadrupole_coupling_size_MHz": 3.0, "highest_NQR_line_MHz": 0.623}, "Y": {"Vzz_1e21_V_per_m2": 4.83, "asymmetry": 0.75}, "W": {"Vzz_1e21_V_per_m2": 13.5, "asymmetry": 0.74}, "O1": {"Vzz_1e21_V_per_m2": -1.01, "asymmetry": 0.61, "Vzz_axis": "at 90° to its shortest bond (to W)", "isotope": "17O", "quadrupole_coupling_size_MHz": 0.627, "highest_NQR_line_MHz": 0.177}, "O2": {"Vzz_1e21_V_per_m2": -3.39, "asymmetry": 0.55, "Vzz_axis": "at 88° to its shortest bond (to W)", "isotope": "17O", "quadrupole_coupling_size_MHz": 2.1, "highest_NQR_line_MHz": 0.598}, "O3": {"Vzz_1e21_V_per_m2": 3.13, "asymmetry": 0.91, "Vzz_axis": "towards a neighbouring W", "isotope": "17O", "quadrupole_coupling_size_MHz": 1.94, "highest_NQR_line_MHz": 0.521}}}, "ground_state": {"method": "r²SCAN+U", "program": "dft", "energy_above_hull_meV_per_atom": 61, "magnetic_order": "ferromagnetic", "kind_of_order_is_decided_in_this_method": false}, "notes_on_the_results": {"notes": ["By Löwdin's projections, O1's p orbital along the axis of Vzz holds 1.68 electrons, and the two across it 1.66 each on average; O2's p orbital along the axis of Vzz holds 1.74 electrons, and the two across it 1.65 each on average; O3's p orbital along the axis of Vzz holds 1.62 electrons, and the two across it 1.71 each on average. These counts move charge from anions to cations, so they compare only between sites with like neighbours, and to about 0.03 electron. In our tests an imbalance of under 0.2 electron followed the gradient poorly.", "Where the asymmetry is near 1, Vzz's sign and axis say little.", "The remaining notes are on the crystal's structure and ground state.", "The lowest calculated mixture of competing phases rests on the fitted energy of W, with which that metal's compounds are usually off by 0.1 eV for each of its atoms, and seldom by over 0.3. Alloys and other metal-rich compounds of W are left out in r²SCAN+U, and one of them might lower the mixture.", "The magnetic order is undecided, since the lowest states are too close to rank with confidence.", "The gap depends on the order: in r²SCAN+U and on the same k-points, another state, with opposed spins and no net moment, has a gap that is 0.35 eV wider.", "The electrons with a U may settle in several states, and this is the lowest that a search found in this cell."]}, "run_times": {"this_property": ["r²SCAN+U single point with electric field gradients (20 atoms, 160 k-points, spin-polarised): 43 s on 16 vCPUs (AMD EPYC).", "r²SCAN+U single point (20 atoms, 160 k-points, spin-polarised): 58 s on 16 vCPUs (AMD EPYC).", "Together these used 27 vCPU-minutes."]}}